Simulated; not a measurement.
{"formula": "W2MoSe4S2", "space_group": "P3m1", "property": "infrared spectrum", "method": {"name": "r²SCAN+rVV10, from the harmonic vibrations at Γ and the Born charges, with the response to a field in r²SCAN", "program": "dft", "known_error": "In our tests of r²SCAN on 200 measured infrared and Raman lines of 41 crystals, half of the frequencies were within 1.6% and nine in ten within 7%, soft ones worst, but no intensity was compared with a measurement."}, "notes": ["By symmetry, the optical modes are 8A1 + 8E, seen in both Raman and infrared spectra.", "Only a few kinds of bond are examined in naming a mode's motion, so it may also stretch others.", "The lines are at their harmonic, transverse frequencies. Stability away from Γ wasn't calculated. Intensities are areas, averaged over directions and for a mole of the formula as it's written. A relative one has the largest as 100. Brackets give the direction of the field that is absorbed. Only the main shares of the kinetic energy are given.", "The values leave out spin–orbit coupling.", "The remaining notes are on the crystal's structure and ground state.", "With spin–orbit coupling a gap in r²SCAN+rVV10 is usually too narrow, so it needn't be nearer the real one than the gap without."], "caution": "Some of these results are doubtful; see the notes after them.", "structure": {"cell": {"a": 3.254, "c": 19.983}, "sites": [["W", "1a", 0, 0, 0], ["W", "1a", 0, 0, 0.3498], ["Mo", "1b", "1/3", "2/3", 0.6695], ["Se", "1a", 0, 0, 0.5856], ["Se", "1a", 0, 0, 0.7533], ["Se", "1b", "1/3", "2/3", 0.0842], ["Se", "1b", "1/3", "2/3", 0.9158], ["S", "1b", "1/3", "2/3", 0.273], ["S", "1b", "1/3", "2/3", 0.4266]], "relaxed_in": "r²SCAN+rVV10", "starting_structure": "a calculated one from the Alexandria database"}, "values": {"infrared_active_lines": 16, "strongest_line_cm-1": 291, "its_intensity_km_per_mol": 91.7, "total_intensity_km_per_mol": 134, "highest_polar_longitudinal_frequency_cm-1": 425, "lines": [{"frequency_cm-1": 4, "symmetry": "E (⊥ c)", "relative_intensity": 0, "raman_active": true, "kinetic_energy": "W 64%, Se 21%"}, {"frequency_cm-1": 21, "symmetry": "E (⊥ c)", "relative_intensity": 0, "raman_active": true, "kinetic_energy": "Se 50%, Mo 26%, W 20%"}, {"frequency_cm-1": 31, "symmetry": "A1 (∥ c)", "relative_intensity": 0, "raman_active": true, "kinetic_energy": "W 59%, Se 29%"}, {"frequency_cm-1": 37, "symmetry": "A1 (∥ c)", "relative_intensity": 0, "raman_active": true, "kinetic_energy": "Se 42%, W 26%, Mo 25%"}, {"frequency_cm-1": 171, "symmetry": "E (⊥ c)", "relative_intensity": 0, "raman_active": true, "kinetic_energy": "Se 100%"}, {"frequency_cm-1": 176, "symmetry": "E (⊥ c)", "relative_intensity": 0, "raman_active": true, "kinetic_energy": "Se 100%"}, {"frequency_cm-1": 247, "symmetry": "A1 (∥ c)", "relative_intensity": 0, "raman_active": true, "kinetic_energy": "Se 100%", "motion": "stretches Mo–Se"}, {"frequency_cm-1": 251, "symmetry": "E (⊥ c)", "relative_intensity": 31, "raman_active": true, "kinetic_energy": "Se 54%, W 46%"}, {"frequency_cm-1": 254, "symmetry": "A1 (∥ c)", "relative_intensity": 0, "raman_active": true, "kinetic_energy": "Se 100%"}, {"frequency_cm-1": 287, "symmetry": "E (⊥ c)", "relative_intensity": 0, "raman_active": true, "kinetic_energy": "S 100%", "motion": "stretches W–S"}, {"frequency_cm-1": 291, "symmetry": "E (⊥ c)", "relative_intensity": 100, "raman_active": true, "kinetic_energy": "Mo 62%, Se 38%", "motion": "stretches Mo–Se"}, {"frequency_cm-1": 313, "symmetry": "A1 (∥ c)", "relative_intensity": 3, "raman_active": true, "kinetic_energy": "Se 54%, W 46%"}, {"frequency_cm-1": 342, "symmetry": "E (⊥ c)", "relative_intensity": 5, "raman_active": true, "kinetic_energy": "S 74%, W 26%", "motion": "stretches W–S"}, {"frequency_cm-1": 359, "symmetry": "A1 (∥ c)", "relative_intensity": 6, "raman_active": true, "kinetic_energy": "Mo 62%, Se 38%", "motion": "stretches Mo–Se"}, {"frequency_cm-1": 419, "symmetry": "A1 (∥ c)", "relative_intensity": 0, "raman_active": true, "kinetic_energy": "S 100%", "motion": "stretches W–S"}, {"frequency_cm-1": 425, "symmetry": "A1 (∥ c)", "relative_intensity": 2, "raman_active": true, "kinetic_energy": "S 75%, W 25%", "motion": "stretches W–S"}]}, "ground_state": {"method": "r²SCAN+rVV10", "program": "dft", "energy_above_hull_meV_per_atom": 21, "magnetic_order": "none"}, "notes_on_the_results": {"notes": ["The Born charges, as means over directions and each element's atoms, are −0.61 for W, −1.30 for Mo, 0.55 for Se and 0.17 for S. A line's dipole needn't follow from the mean Born charges, since their principal values run from −1.11 to −0.32 for W, from −1.68 to −0.55 for Mo and from 0.22 to 0.84 for Se.", "The lowest vibration at Γ, at 4 cm⁻¹, is too near zero to tell whether the crystal would distort.", "In this method a strain lowers the structure's energy, so it is mechanically unstable, and these values are for it undistorted.", "The remaining notes are on the crystal's structure and ground state.", "At its size, the gap in r²SCAN+rVV10 is typically 20 to 40% too narrow, by our tests, and can be under half the real one."]}, "run_times": {"this_property": ["r²SCAN+rVV10 finite-difference Γ-point phonons with their ground state (9 atoms, 144 k-points): 3.4 min on 16 vCPUs (Intel Xeon).", "r²SCAN DFPT permittivity and Born charges with their ground state (9 atoms, 144 k-points, further k-points of its own for the field's response): 29 s on 16 vCPUs (Intel Xeon).", "Together these used 62 vCPU-minutes."]}}